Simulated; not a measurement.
{"material": "amorphous Zr₆₂Nb₂₄Hf₁₄ oxide", "nominal_atomic_percent": {"Hf": 4.49, "Nb": 7.69, "O": 67.95, "Zr": 19.87}, "how_its_cells_were_made": "The learned potential PET-MAD-S 1.6 cooled 6 melts of about 102 atoms (starting temperature 3600 to 4400 K) at 79 to 97 K/ps, with its pressure corrected to DFT's, to 45% of their starting temperature, and then to 300 K in a few ps. VASP, in r²SCAN+rVV10 without spin, then relaxed each glass's atoms and volume at 0 K. Springs kept the hot anions from pairing. So fast a quench leaves more disorder than a real glass has, and the composition may really crystallise or unmix.", "cell": "Number 2 of 6. One cell's values scatter about the glass's.", "atoms_in_the_cell": {"Hf": 5, "Nb": 8, "O": 70, "Zr": 20}, "structure": {"method": "A learned potential's quench, last relaxed in r²SCAN+rVV10 by our DFT code.", "cubic_cell_side_angstrom": 10.894, "positions_angstrom": {"Hf": [[10.55, 6.07, 9.34], [8.19, 1.12, 9.6], [1.56, 1.52, 7.01], [5.59, 9.45, 10.22], [7.81, 8.69, 8.06]], "Nb": [[3.19, 9.18, 7.83], [6.0, 0.16, 6.55], [6.07, 4.12, 10.72], [9.28, 1.85, 6.37], [8.02, 6.29, 2.43], [6.11, 1.17, 1.33], [3.44, 1.66, 10.23], [0.56, 9.68, 2.91]], "O": [[8.62, 7.67, 1.44], [7.27, 10.78, 0.28], [6.55, 4.35, 8.97], [2.44, 6.38, 2.97], [1.7, 10.21, 7.19], [2.68, 5.56, 5.44], [5.07, 2.76, 0.94], [4.12, 5.51, 8.1], [0.34, 9.82, 10.22], [8.5, 6.75, 4.26], [2.43, 1.28, 8.78], [2.03, 9.58, 4.33], [10.49, 0.59, 7.2], [4.1, 8.19, 3.48], [7.84, 0.56, 5.68], [1.17, 0.56, 2.9], [2.49, 6.55, 0.31], [0.1, 4.87, 0.08], [2.69, 1.23, 5.46], [1.56, 8.12, 8.63], [5.05, 10.55, 4.88], [10.13, 9.74, 4.42], [9.41, 8.87, 6.79], [8.24, 2.33, 7.93], [5.58, 6.72, 5.15], [2.53, 3.41, 7.06], [4.76, 5.46, 0.14], [9.84, 10.14, 1.87], [0.08, 2.94, 6.77], [7.38, 2.53, 10.86], [9.04, 4.75, 9.44], [5.18, 8.25, 8.57], [9.77, 5.25, 2.29], [4.51, 4.96, 2.88], [9.09, 10.26, 9.14], [9.64, 7.88, 9.05], [0.27, 7.63, 3.38], [0.03, 7.42, 0.22], [4.3, 10.58, 7.38], [7.39, 9.48, 3.46], [2.43, 0.85, 0.66], [7.4, 8.48, 10.06], [7.5, 4.98, 0.83], [1.41, 5.37, 8.62], [3.64, 7.96, 6.41], [6.78, 10.59, 8.31], [4.84, 8.39, 0.76], [5.06, 0.6, 10.42], [7.46, 1.46, 2.62], [10.23, 2.72, 2.02], [6.53, 8.92, 6.32], [6.22, 4.75, 6.49], [8.71, 3.67, 5.8], [0.77, 7.2, 5.95], [1.54, 4.29, 2.16], [2.35, 3.26, 10.84], [3.41, 9.58, 9.74], [0.42, 4.45, 4.59], [2.86, 2.35, 3.06], [5.64, 1.91, 6.96], [1.83, 8.92, 1.73], [7.62, 4.37, 3.44], [4.83, 0.35, 2.35], [6.22, 6.78, 2.69], [9.81, 2.0, 10.29], [7.42, 6.71, 7.66], [10.01, 5.62, 7.28], [4.33, 3.28, 9.36], [9.74, 1.73, 4.45], [4.48, 3.6, 5.03]], "Zr": [[8.12, 4.71, 7.58], [0.72, 6.12, 1.75], [9.31, 8.99, 0.02], [5.4, 6.78, 7.17], [8.61, 0.08, 3.56], [4.21, 6.84, 1.83], [1.89, 8.6, 10.66], [9.33, 3.68, 0.36], [3.0, 4.95, 9.85], [5.86, 8.63, 4.35], [4.56, 3.62, 7.15], [9.95, 7.82, 5.14], [1.0, 4.9, 6.55], [9.61, 3.72, 3.81], [2.82, 4.3, 3.79], [1.37, 2.32, 1.65], [10.86, 9.55, 8.17], [3.21, 0.39, 3.81], [2.39, 7.53, 4.68], [5.92, 4.88, 4.38]]}}, "density": {"method": "The volume that VASP's r²SCAN+rVV10 gave after the learned potential's quench.", "known_error": "It was 4% from the measured density (root mean square) in 45 oxide glasses and dense films.", "g_per_cm3": 5.88}, "thermal_conductivity": {"method": "Calculated by the harmonic theory of Allen and Feldman, in r²SCAN+rVV10 without spin, by our plane-wave PAW DFT code. That relaxed the cell's atoms again at its volume, to 0.003 eV/Å, and found its force constants by perturbation theory, at 500 eV and Γ. They were interpolated to 4×4×4 wavevectors, with the long-ranged forces of the Born charges. A mode's diffusivity sums its couplings to the others by the heat flux, and we gave that sum's delta function a Gaussian's standard deviation of 1.1 meV, which is four spacings of the lower half of the modes. The modes have Bose–Einstein statistics, and the structure is frozen at every temperature. Anharmonicity, the long free paths of sound waves, any electrons' heat and a film's interfaces are left out.", "known_error": "It usually reads low, and it failed its check on films. For about 55 bulk oxide glasses at room temperature, it gave a median 0.8 of the measured value, and 0.65 to 1.1 for eight in ten. About a quarter of those were measured as diffusivities, which we multiplied by our own heat capacities. For 19 oxide and nitride films the median was 0.8 too, but that range was 0.5 to 1.6, and it predicted the changes between one laboratory's films no better than assuming none. In–Zn and In–Ga–Zn oxides read 0.45 to 0.75, and no oxide of Hf or Zr could be checked. Other temperatures are nearly unchecked, and the cold values can be much lower still, as Si₃N₄'s was at 100 K.", "at_300_k_w_per_m_k": 0.947, "along_x_y_and_z_at_300_k_w_per_m_k": [0.951, 0.881, 1.01], "by_temperature_w_per_m_k": {"100 K": 0.445, "150 K": 0.636, "200 K": 0.775, "250 K": 0.875, "300 K": 0.947, "400 K": 1.04, "500 K": 1.09, "600 K": 1.12}}, "dielectric_response": {"method": "Perturbation theory in r²SCAN+rVV10 by our DFT code, on a shifted 2×2×2 mesh, with the ions' part from the harmonic modes at Γ. One soft mode can dominate that part in a cell.", "known_error": "These weren't themselves checked against measurements. In 356 oxide cells both constants were a median 2% above those of a method in VASP, whose static constant erred by about 25% against measured oxides. That one was 1.6 to 1.8 times too high for five of nine films with much La or Zr, and only 0.4 to 0.6 of the four highest measured constants, those of Nb₂O₅, SrTa₂O₆, LaLuO₃ and a bismuth borate.", "electronic_dielectric_constant": 4.75, "static_dielectric_constant": 25.6, "mean_born_charges_e": {"Hf": 5.07, "Nb": 6.09, "O": -2.59, "Zr": 5.35}}, "run_times": ["r²SCAN+rVV10 relaxation, perturbation theory with a field and Allen–Feldman sums in our DFT code (103 atoms): 631 s on 16 vCPUs (AMD EPYC)."]}